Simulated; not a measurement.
{"formula": "TaNi4Pd", "space_group": "F-43m", "property": "magnetic ground state among collinear orders", "method": {"name": "r²SCAN", "program": "dft", "known_error": "On metals of V to Ni other than oxides and halides in our tests, it told rightly whether a magnet has a net moment or is an antiferromagnet in 82 of 96, made strong magnets' net moments 14% too large on average, and gave moments to 13 of 22 that have no magnetic order. Its competing phases and elements may have used any of our builds. Put on one zero, their energies agreed within 0.13 meV per atom in nine of ten, but about one magnetic run in fifty ended in another state."}, "notes": ["The moments are spins alone, and a site's is that within a sphere whose radius is about 0.4 of its atom's shortest bond.", "The values with spin–orbit coupling rest on a further run, with no atom moved and the spins started along c. All the others leave it out.", "Moments that are too large can reverse the polarisation's sign, as they do in iron.", "In our tests r²SCAN made most magnetic metals' net moments too large, a few by over half. A weak moment can be several times too large, and even a large one may not be real."], "caution": "Some of these results are doubtful; see the notes after them.", "values": {"magnetic_order": "ferromagnetic", "kind_of_order_is_decided_in_this_method": false, "net_moment_μB_per_formula_unit": 0.7, "magnetisation_T": 0.11, "site_moments_μB": {"Ta": -0.07, "Ni": 0.22}, "spin_polarisation_at_fermi_level_percent": -11, "with_spin_orbit": {"sizes_of_spin_moments_μB": {"Ni": 0.28}, "net_spin_moment_μB_per_formula_unit": 0.91}, "without_it_on_the_same_k_points": {"sizes_of_spin_moments_μB": {"Ni": 0.28}, "net_spin_moment_μB_per_formula_unit": 0.92}, "list_of_orders": [{"order": "parallel spins", "energy_meV_per_magnetic_atom": 0}, {"order": "no moments", "energy_meV_per_magnetic_atom": 2.4}]}, "structure": {"cell": {"a": 6.616}, "sites": [["Ta", "4a", 0, 0, 0], ["Ni", "16e", 0.6247, 0.6247, 0.6247], ["Pd", "4c", 0.25, 0.25, 0.25]], "relaxed_in": "r²SCAN", "starting_structure": "a calculated one from the Alexandria database"}, "ground_state": {"method": "r²SCAN", "program": "dft", "energy_above_hull_meV_per_atom": 0}, "notes_on_the_results": {"notes": ["By their coarse meshes of k-points, the list's energies can be several meV off.", "The polarisation is averaged over about 0.1 eV, and is negative since it favours the minority spin.", "The magnetic order is undecided, since the lowest states are too close to rank with confidence. One of them has no moments, and the values are for another. DFT often gives a metal weak moments that the real one lacks, so this one's may not be real.", "This is the lowest state found from eight collinear starts. The list's distances and energies, per Ni, are from rougher runs with fewer k-points, on the structure relaxed from parallel spins. With the full k-points, and relaxed only where that promised a gain, the best other state lies 0.4 meV per Ni higher."]}}